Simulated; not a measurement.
{"formula": "K5Y2Si4O13F", "space_group": "P2_1/m", "property": "relaxed structure and formation energy", "method": {"name": "r²SCAN", "program": "dft", "known_error": "On oxides and halides in our tests, it missed measured formation enthalpies by 0.07 eV per atom and volumes by 1% on average. Its competing phases and elements may have used any of our builds. Put on one zero, their energies agreed within 0.13 meV per atom in nine of ten, but about one magnetic run in fifty ended in another state."}, "notes": ["A learned potential took the relaxation's first steps, and DFT finished it. No distortion of lower symmetry was looked for, except any that an order of spins or orbitals brings, so the crystal may be unstable against one.", "The hull is built from a list of measured and predicted phases of these elements, in the same method. Most of those were relaxed by a learned potential and then loosely by DFT, which in a few left the potential's cell as it was.", "In our tests the cohesive energies of 22 transition metals missed by 0.4 eV per atom on average, and a compound carries its elements' errors in proportion.", "A label such as K1 counts that element's sites, in the structure's order.", "Our list of phases has no other structure of this formula, so none was compared.", "The gap in r²SCAN is typically 20 to 30% too narrow, by our tests."], "structure": {"cell": {"a": 7.145, "b": 5.779, "c": 17.972, "beta": 92.45}, "sites": [["K", "2e", 0.0246, 0.25, 0.2502], ["K", "2e", 0.2932, 0.25, 0.6838], ["K", "2e", 0.2984, 0.25, 0.4949], ["K", "2e", 0.6284, 0.25, 0.8049], ["K", "2e", 0.7687, 0.25, 0.0107], ["Y", "2e", 0.0944, 0.25, 0.8691], ["Y", "2e", 0.8303, 0.25, 0.6099], ["Si", "2e", 0.2129, 0.25, 0.0766], ["Si", "2e", 0.4615, 0.25, 0.3261], ["Si", "2e", 0.5836, 0.25, 0.168], ["Si", "2e", 0.8362, 0.25, 0.4166], ["O", "2e", 0.1806, 0.25, 0.9865], ["O", "2e", 0.431, 0.25, 0.2343], ["O", "2e", 0.446, 0.25, 0.0917], ["O", "2e", 0.6891, 0.25, 0.3413], ["O", "2e", 0.7195, 0.25, 0.4921], ["O", "4f", 0.0441, 0.5161, 0.5929], ["O", "4f", 0.1268, 0.0179, 0.1126], ["O", "4f", 0.2931, 0.5173, 0.8283], ["O", "4f", 0.3739, 0.0146, 0.3558], ["F", "2e", 0.9592, 0.25, 0.742]], "relaxed_in": "r²SCAN", "before_relaxation": {"source": "a calculated one from the Materials Project", "space_group": "P2_1/m", "cell": {"a": 7.253, "b": 5.838, "c": 18.319, "beta": 92.14}, "sites": [["K", "2e", 0.0241, 0.25, 0.2505], ["K", "2e", 0.2951, 0.25, 0.6855], ["K", "2e", 0.3033, 0.25, 0.4964], ["K", "2e", 0.6319, 0.25, 0.8059], ["K", "2e", 0.7594, 0.25, 0.0098], ["Y", "2e", 0.0972, 0.25, 0.8711], ["Y", "2e", 0.8336, 0.25, 0.6097], ["Si", "2e", 0.2106, 0.25, 0.0766], ["Si", "2e", 0.4586, 0.25, 0.327], ["Si", "2e", 0.583, 0.25, 0.1683], ["Si", "2e", 0.8361, 0.25, 0.4167], ["O", "2e", 0.1857, 0.25, 0.987], ["O", "2e", 0.4361, 0.25, 0.2358], ["O", "2e", 0.4417, 0.25, 0.0941], ["O", "2e", 0.6839, 0.25, 0.3445], ["O", "2e", 0.7265, 0.25, 0.4936], ["O", "4f", 0.0466, 0.5157, 0.5945], ["O", "4f", 0.1236, 0.0171, 0.1114], ["O", "4f", 0.2944, 0.5169, 0.8298], ["O", "4f", 0.3687, 0.0146, 0.3554], ["F", "2e", 0.9618, 0.25, 0.7432]]}}, "values": {"formation_energy_eV_per_atom": -3.044, "energy_above_hull_meV_per_atom": 0, "cohesive_energy_eV_per_atom": 5.8, "band_gap_eV": 5.17, "gap_is_direct": false, "least_direct_gap_eV": 5.19, "density_g_per_cm3": 3.19, "volume_Å3_per_atom": 14.83, "magnetic_order": "none", "dimensions_of_bonding": 3, "is_polar": false, "nearest_neighbours_Å": {"Si–O": 1.6, "Y–O": 2.17, "Y–F": 2.44, "K–F": 2.65, "K–O": 2.73}, "neighbours": {"K1": "2 F at 2.90 Å, 10 O at 2.93 to 3.36 Å and 4 Si at 3.33 to 3.45 Å [KF₂O₁₀ cuboctahedron]", "K2": "1 F at 2.65 Å and 8 O at 2.82 to 3.02 Å", "K3": "9 O at 2.90 to 3.16 Å", "K4": "1 F at 2.66 Å, 8 O at 2.73 to 3.27 Å and 1 K at 3.17 Å [2 more O at 3.49 Å]", "K5": "10 O at 2.78 to 3.36 Å and 4 Si (1 at 3.17, 2 at 3.29 and 1 at 3.34 Å) [2 more O at 3.72 Å]", "Y1 and Y2": "5 O at 2.17 to 2.25 Å and 1 F at 2.44 to 2.51 Å [YO₅F octahedron, uneven bonds, angles 83 to 99°]", "Si1, Si2, Si3 and Si4": "4 O at 1.60 to 1.68 Å [SiO₄ tetrahedron, angles 102 to 117°]", "O1 and O5": "1 Si at 1.62 Å, 1 Y at 2.17 to 2.23 Å and 3 K at 2.90 to 3.01 Å", "O2 and O4": "2 Si at 1.64 to 1.68 Å (131 to 136° apart) and 3 K at 2.93 to 3.00 Å", "O3": "2 Si at 1.65 and 1.68 Å (133° apart) and 1 K at 2.78 Å", "O6, O8 and O9": "1 Si at 1.60 to 1.61 Å, 1 Y at 2.20 to 2.24 Å and 4 K at 2.82 to 3.36 Å", "O7": "1 Si at 1.62 Å, 1 Y at 2.25 Å and 4 K (3 at 2.73 to 2.93 and 1 at 3.36 Å)", "F": "2 Y at 2.44 and 2.51 Å and 4 K (1 at 2.65, 1 at 2.66 and 2 at 2.90 Å)"}, "shortest_distances_of_other_pairs_Å": {"Si–Si": 3.01, "Y–Si": 3.48, "K–Y": 3.48}, "lowest_mixture_of_other_formulas": [{"formula": "K3YSi2O7", "space_group": "P6_3/mmc", "share_of_atoms": 0.625, "formation_energy_eV_per_atom": -2.94, "structure_is_by_analogy": true}, {"formula": "K9Y3Si12O32F2", "space_group": "P-1", "share_of_atoms": 0.281, "formation_energy_eV_per_atom": -3.038, "structure_is_from": "the Materials Project"}, {"formula": "K2YF5", "space_group": "Pnma", "share_of_atoms": 0.049, "formation_energy_eV_per_atom": -3.769, "structure_is_from": "the Materials Project"}, {"formula": "Y2SiO5", "space_group": "C2/c", "share_of_atoms": 0.045, "formation_energy_eV_per_atom": -3.656, "structure_is_from": "the Materials Project"}], "energy_above_that_mixture_meV_per_atom": -4}, "notes_on_the_results": {"notes": ["Through its 5 O and 1 F, each Y shares corners with 1 Y (Y–F–Y 178°) and 5 Si. Through their 4 O, Si1 and Si4 each share corners with 3 Y and 1 Si (Si–O–Si 133 to 136°). Through their 4 O, Si2 and Si3 each share corners with 2 Y and 2 Si (Si–O–Si 131 to 136°). That count leaves out K.", "The formation energy is relative to bcc K, hcp Y (ferromagnetic in r²SCAN, unlike the real metal; the moments lower that metal by about 40 meV per Y atom), diamond Si, O₂ molecules and F₂ molecules.", "The relaxed crystal is itself among the listed phases, one from the Materials Project, and the Materials Project or the COD lists a sample in its space group.", "No moments survive from a start with parallel spins.", "The band gap is indirect, from the zone-boundary point k = (0.5, 0, −0.5) to Γ. The least direct gap lies at Γ. Here k is in the reciprocal axes of the conventional cell."]}, "run_times": {"relaxation_and_ground_state": ["The learned potential PET-MAD, first guess at the structure, which DFT may not use (50 atoms): 21 s on 4 vCPUs (AMD EPYC).", "r²SCAN single point, 2 runs (50 atoms): 15 s (12 k-points, spin-polarised) and 21 s (60 k-points) on 16 vCPUs (AMD EPYC).", "r²SCAN relaxation (50 atoms, 12 k-points, 6 steps): 17 s on 16 vCPUs (AMD EPYC).", "r²SCAN single point with band energies, 2 runs (50 atoms, 12 k-points): 22 s (bands at 22 k-points) and 26 s (bands at 38 k-points) on 16 vCPUs (AMD EPYC).", "Together these used 28 vCPU-minutes."]}}